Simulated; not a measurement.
{"formula": "ScTa2Mn9", "space_group": "R-3m", "property": "magnetic ground state among collinear orders", "method": {"name": "r²SCAN", "program": "dft", "known_error": "On metals of V to Ni other than oxides and halides in our tests, it told rightly whether a magnet has a net moment or is an antiferromagnet in 82 of 96, made strong magnets' net moments 14% too large on average, and gave moments to 13 of 22 that have no magnetic order. Its competing phases and elements may have used any of our builds. Put on one zero, their energies agreed within 0.13 meV per atom in nine of ten, but about one magnetic run in fifty ended in another state."}, "notes": ["The moments are spins alone, and a site's is that within a sphere whose radius is about 0.4 of its atom's shortest bond.", "A label such as Mn1 counts that element's sites, in the structure's order.", "The values with spin–orbit coupling rest on a further run, with no atom moved and the spins started along c. All the others leave it out.", "Plain r²SCAN's moments in the antiferromagnetic metals that we tested were about right where the measured ones are large, but 1 to 2 μB too high where those are about 2 μB or less. Plain r²SCAN also gives moments, small or large, to many metals that have no magnetic order.", "r²SCAN's large moments on Mn made several metals' volumes over 5% too large in our tests."], "caution": "Some of these results are doubtful; see the notes after them.", "values": {"magnetic_order": "antiferromagnetic", "kind_of_order_is_decided_in_this_method": true, "net_moment_μB_per_formula_unit": 0.0, "site_moments_μB": {"Ta": [0.24, -0.24], "Mn1": [2.55, -2.55], "Mn2": [3.36, -3.36], "Mn3": [2.98, -2.98, 2.86, -2.86]}, "with_spin_orbit": {"sizes_of_spin_moments_μB": {"Ta": 0.23, "Mn": {"from": 2.54, "to": 3.36}}}, "without_it_on_the_same_k_points": {"sizes_of_spin_moments_μB": {"Ta": 0.24, "Mn": {"from": 2.54, "to": 3.36}}}, "list_of_orders": [{"order": "the ground state's order (spins opposed in 2/3 of the Mn3–Mn3 pairs at 2.44 Å, all of the Mn1–Mn3 pairs at 2.45 Å, all of the Mn2–Mn3 pairs at 2.51 Å and 2/3 at 2.61 Å)", "energy_meV_per_magnetic_atom": -310}, {"order": "spins opposed in none of the Mn3–Mn3 pairs at 2.44 Å, all of the Mn1–Mn3 pairs at 2.45 Å, all of the Mn2–Mn3 pairs at 2.51 Å and all at 2.61 Å", "energy_meV_per_magnetic_atom": -281}, {"order": "spins opposed in 2/3 of the Mn3–Mn3 pairs at 2.44 Å, all of the Mn1–Mn3 pairs at 2.45 Å, all of the Mn2–Mn3 pairs at 2.51 Å and 1/3 at 2.61 Å", "energy_meV_per_magnetic_atom": -276}, {"order": "parallel spins on Mn1, Mn2 and Mn3 with Sc and Ta opposed", "energy_meV_per_magnetic_atom": 0}]}, "structure": {"cell": {"a": 5.029, "c": 24.279}, "sites": [["Sc", "3a", 0, 0, 0], ["Ta", "6c", 0, 0, 0.142], ["Mn", "3b", 0, 0, 0.5], ["Mn", "6c", 0, 0, 0.3371], ["Mn", "18h", 0.1617, 0.8383, 0.2465]], "relaxed_in": "r²SCAN", "starting_structure": "a calculated one from the Alexandria database"}, "ground_state": {"method": "r²SCAN", "program": "dft", "energy_above_hull_meV_per_atom": 75}, "notes_on_the_results": {"notes": ["By their coarse meshes of k-points, the list's energies can be several meV off.", "Spins are opposed in 2/3 of the Mn3–Mn3 pairs at 2.44 Å and in all of the Mn1–Mn3 pairs at 2.45 Å.", "This is the lowest state found from 71 collinear starts. The list's distances and energies, per Mn, are from rougher runs with fewer k-points, on one structure close to the final one. With the two compared states relaxed and with the full k-points, this state lies 205 meV per Mn below parallel spins. The list leaves out further states, from −254 up.", "In its magnetic order, a distortion strains the crystal by up to 1.2% and shifts atoms by up to 0.09 Å, which is averaged out in the structure that is given."]}}